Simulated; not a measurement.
{"formula": "Li4SrN2", "space_group": "I4_1/amd", "property": "orbital make-up of the electronic states", "method": {"name": "r²SCAN, with Löwdin's projections of the states", "program": "our DFT code", "known_error": "In our tests on 61 crystals, our DFT code and VASP agreed within 0.05 eV on a centre and 1 point on a share nine times in ten, but another choice of orbitals often changes a share by 10 to 60% of itself, and typically moves a centre by 0.1 eV, or by 0.3 for an early metal's d and 0.7 for a metal's p."}, "notes": ["Our DFT code projects the states on free atoms' orbitals, made orthogonal by Löwdin's method, and our own script averages over energy, so counts and shares are approximate.", "A shell's centre is the mean energy of the middle 80% of its filled states, over all its element's atoms, and its marks are the means around their 10% and 90% points. Its count includes its share of the bonds, so a formally empty shell has one too.", "What a shell has below the lowest energy that is counted, as in the 2s bands of N, O and F, is left out, so its count can be short.", "Energies are from the valence-band top, and states are counted down to −12 eV. A shell may have gaps between its marks, so its centre is a mean and needn't be a level. Weight in a distant band can pull a mark far out, and the centre too.", "The shares of the highest filled and the lowest empty state are means over any states that are degenerate with them. Those within 0.3 eV can differ, since a flatter band nearby can outweigh that state.", "The empty d shell of Sr is projected on for the shares, and not for the counts.", "The d shell of Sr is wide enough to take in part of the neighbours' states, so its weight in the filled states can be too high.", "The remaining notes are on the crystal's structure and ground state.", "The gap in r²SCAN is typically 20 to 30% too narrow, by our tests."], "caution": "Some of these results are doubtful; see the notes after them.", "values": {"filled_shells": {"N 2p": {"electrons_per_atom": 4.9, "centre_eV": -0.79, "lower_mark_eV": -1.6, "upper_mark_eV": -0.2}}, "shares_within_0.3_eV_of_the_valence_band_top_percent": {"N 2p": 86, "Sr 4d": 8, "the rest": 6}, "shares_within_0.3_eV_of_the_conduction_band_bottom_percent": {"N 2p": 7, "Sr 4d": 5, "the rest": 88}, "shares_of_the_highest_filled_state_percent": {"N 2p": 88, "Sr 4d": 9, "the rest": 2}, "shares_of_the_lowest_empty_state_percent": {"Sr 4d": 4, "N 2p": 1, "the rest": 95}}, "structure": {"origin_choice": 2, "cell": {"a": 3.797, "c": 26.859}, "sites": [["Li", "8e", 0, 0.25, 0.3029], ["Li", "8e", 0, 0.25, 0.7711], ["Sr", "4a", 0, 0.75, 0.125], ["N", "8e", 0, 0.25, 0.0567]], "relaxed_in": "r²SCAN", "starting_structure": "a calculated one from the Materials Project"}, "ground_state": {"method": "r²SCAN", "program": "our DFT code", "energy_above_hull_meV_per_atom": 0, "magnetic_order": "none"}, "notes_on_the_results": {"notes": ["The rest of the states lies in shells that aren't named, such as most elements' outer s, or in no orbital, as between the atoms. At the conduction-band bottom it is so large that the named shells are a poor description. Most metals' empty p shells aren't projected on, so their neighbours' counts and shares take in part of that weight."]}, "run_times": {"this_property": ["Our DFT code, r²SCAN single point with density of states, 2 runs (14 atoms, 7×7×7 k-mesh, 15×15×15 k-mesh for the density of states): 12 to 16 s each on 16 vCPUs (AMD EPYC).", "Of these, the runs added for the analysis of the shells (methods run: r²SCAN) used 4.3 vCPU-minutes.", "Of these, the runs added for the analysis of the band edges (methods run: r²SCAN) used 3.2 vCPU-minutes.", "A calculation may also rest on runs that weren't added for it."]}}